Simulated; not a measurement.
{"formula": "Na3Cd2SbS6", "space_group": "C2/m", "property": "spin–orbit splittings at the band edges", "method": {"name": "r²SCAN with spin–orbit coupling", "program": "dft", "known_error": "In our tests on 11 semiconductors with no atom heavier than tellurium, r²SCAN's split-off energies were typically 5% under the measured ones (in Carrier and Wei, arXiv:cond-mat/0403409), while its gaps are usually too narrow, and its spin splittings have had only one test against measurement (Sakano et al., arXiv:1205.3005)."}, "notes": ["The bands, and so the gap, were made self-consistent with spin–orbit coupling, with no atom moved.", "The crystal has an inversion, which with time reversal keeps every level twofold, so no band's spins are split.", "Coordinates of k are in the reciprocal axes of the conventional cell."], "caution": "The crystal's structure or ground state is in some doubt; see the notes after the results.", "values": {"r²SCAN_gap_without_the_coupling_eV": 1.1, "r²SCAN_gap_with_the_coupling_eV": 1.1, "valence_top_at": "near k = (0.33, 0, 0.37)", "conduction_bottom_at": "Γ", "valence_spin_splitting_meV": 0, "valence_spin_splitting_coefficient_α_eV_Å": 0, "conduction_spin_splitting_meV": 0, "conduction_spin_splitting_coefficient_α_eV_Å": 0}, "structure": {"cell": {"a": 6.68, "b": 11.556, "c": 6.968, "beta": 108.84}, "sites": [["Na", "2a", 0, 0, 0], ["Na", "4g", 0, 0.3331, 0], ["Cd", "4h", 0, 0.1667, 0.5], ["Sb", "2d", 0, 0.5, 0.5], ["S", "4i", 0.2621, 0, 0.7174], ["S", "8j", 0.2292, 0.3439, 0.7219]], "relaxed_in": "r²SCAN", "starting_structure": "a calculated one from the Alexandria database"}, "ground_state": {"method": "r²SCAN", "program": "dft", "energy_above_hull_meV_per_atom": 15, "magnetic_order": "none"}, "notes_on_the_results": {"notes": ["Without the coupling, neither edge is a threefold level that lies clear of the other bands, so no split-off energy is given.", "The remaining notes are on the crystal's structure and ground state.", "Without spin–orbit coupling, a narrow gap in r²SCAN of a compound of Sb, Te, Hg or Tl can be too wide as well as too narrow."]}, "run_times": {"this_property": ["r²SCAN+SOC single point with band energies (12 atoms, 32 k-points, with a search for the band edges over many further k-points): 17 s on 16 vCPUs (Intel Xeon)."]}}